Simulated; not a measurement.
{"formula": "Pr4Mg7Ge6", "space_group": "C2/m", "property": "orbital make-up of the electronic states", "method": {"name": "r²SCAN, with Löwdin's projections of the states", "program": "our DFT code", "known_error": "In our tests on 61 crystals, our DFT code and VASP agreed within 0.05 eV on a centre and 1 point on a share nine times in ten, but another choice of orbitals often changes a share by 10 to 60% of itself, and typically moves a centre by 0.1 eV, or by 0.3 for an early metal's d and 0.7 for a metal's p."}, "notes": ["Our DFT code projects the states on free atoms' orbitals, made orthogonal by Löwdin's method, and our own script averages over energy, so counts and shares are approximate.", "A shell's centre is the mean energy of the middle 80% of its filled states, over all its element's atoms, and its marks are the means around their 10% and 90% points. Its count includes its share of the bonds, so a formally empty shell has one too.", "Energies are from the Fermi level, and states are counted down to −17 eV. A shell may have gaps between its marks, so its centre is a mean and needn't be a level. Weight in a distant band can pull a mark far out, and the centre too.", "Densities of states are of both spins, and are converged to about 5%, except beside narrow peaks and in dips. Those at the Fermi level are averaged over about 0.1 eV, so beside a steep edge they take in its tail.", "The rest of the states lies in shells that aren't named, such as most elements' outer s, or in no orbital, as between the atoms. Most metals' empty p shells aren't projected on, so their neighbours' counts and shares take in part of that weight.", "The d shell of Pr is wide enough to take in part of the neighbours' states, so its weight in the filled states and at the Fermi level can be too high.", "The remaining notes are on the crystal's structure and ground state.", "Pr is calculated as trivalent, with its 4f electrons held in the core, so their moment and levels are left out. Its PAW file is pslibrary's, regenerated with an added f projector that was set by agreement with VASP."], "caution": "The crystal's structure or ground state is in some doubt; see the notes after the results.", "structure": {"cell": {"a": 16.764, "b": 4.435, "c": 12.575, "beta": 122.41}, "sites": [["Pr", "4i", 0.1301, 0, 0.3408], ["Pr", "4i", 0.2332, 0, 0.1127], ["Mg", "2a", 0, 0, 0], ["Mg", "4i", 0.1889, 0, 0.6551], ["Mg", "4i", 0.4389, 0, 0.1042], ["Mg", "4i", 0.4605, 0, 0.3614], ["Ge", "4i", 0.1067, 0, 0.8103], ["Ge", "4i", 0.3516, 0, 0.4731], ["Ge", "4i", 0.3799, 0, 0.849]], "relaxed_in": "r²SCAN", "starting_structure": "a calculated one from the Materials Project"}, "values": {"filled_shells": {"Pr 5d": {"electrons_per_atom": 2.4, "centre_eV": -2.25, "lower_mark_eV": -6.7, "upper_mark_eV": -0.4}, "Ge 4s": {"electrons_per_atom": 1.5, "centre_eV": -8.71, "lower_mark_eV": -9.4, "upper_mark_eV": -6.2}, "Ge 4p": {"electrons_per_atom": 3.8, "centre_eV": -2.4, "lower_mark_eV": -4.3, "upper_mark_eV": -1.2}}, "states_at_the_fermi_level_per_eV_per_atom": 0.42, "mean_states_per_eV_per_atom_in_ranges_from_the_fermi_level": {"−1.5 to 0 eV": 0.32, "−0.3 to 0 eV": 0.3, "0 to 0.3 eV": 0.36, "0 to 1.5 eV": 0.4}, "shares_at_the_fermi_level_percent": {"Pr 5d": 64, "Ge 4p": 18, "Ge 4s": 1, "the rest": 17}, "states_at_the_fermi_level_per_eV_per_atom_of_its_element": {"Pr 5d": 1.14, "Ge 4s": 0.016, "Ge 4p": 0.21}}, "ground_state": {"method": "r²SCAN", "program": "our DFT code", "energy_above_hull_meV_per_atom": 0, "magnetic_order_without_4f_moments": "none", "kind_of_order_is_decided_in_this_method": false}, "notes_on_the_results": {"notes": ["Within 1.5 eV of the Fermi level the density of states, per eV and atom and averaged over about 0.1 eV, is highest (0.71) at the lower end of that range. Within 1.5 eV of the Fermi level it is lowest (0.14) at −0.65 eV.", "The remaining notes are on the crystal's structure and ground state.", "The magnetic order is undecided, since the lowest states are too close to rank with confidence."]}, "run_times": {"this_property": ["Our DFT code, r²SCAN single point with density of states (17 atoms, 9×9×9 k-mesh, 16×16×16 k-mesh for the density of states): 6.9 min on 16 vCPUs (AMD EPYC)."]}}